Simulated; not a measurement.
{"formula": "Hf2Fe3Ru", "space_group": "P6_3/mmc", "property": "optical response and colour of a metal", "method": {"name": "r²SCAN", "program": "dft", "known_error": "In our tests on 21 metals, its reflectance near 633 nm missed the measured one by 4 percentage points in the median, but by 19 to 28 in copper, TiN and AuAl₂, and in an earlier test by 38 in VN."}, "notes": ["The spectrum is that of independent particles, without local fields or spin–orbit coupling. The free electrons' damping isn't calculated, but taken as 0.1 eV. The transitions between bands are smeared by 0.1 eV, and their lifetimes, which would smooth peaks and dips, are left out.", "A reflectance is a flat surface's at normal incidence, and the colour is that of its mirror reflection in daylight. They and ε are means over polarisations. The film is free-standing and has that mean ε, and the sunlight is AM1.5G. The sphere is far smaller than the wavelength, and a value for a range is a mean over photon energy.", "These are the figures of the magnetic order that is given, and can change much with that order. The plasma energy and colour can be far off if the moments are false.", "The lowest plasmon is taken as the first energy at which ε₁ rises through zero with an ε₂ under 2, or under 5 if that zero is sharp. The strongest peak of energy loss can lie far higher. Over 8 eV ε₁ often grazes zero, so the plasmon can be many eV wide, and another zero could have counted. Its energy hasn't been tested against measurement.", "The remaining notes are on the crystal's structure and ground state.", "r²SCAN puts the magnetic metals Cr, Fe and Co too low in energy beside many of their compounds, so one that has been made can seem unstable, most of all where that element is among its competing phases.", "r²SCAN can give a metal moments that are too large, or that the real one lacks, and can choose the wrong order."], "values": {"unscreened_plasma_energy_of_free_electrons_eV": 2.88, "least_unscreened_plasma_energy_over_polarisations_eV": 2.48, "polarisation_of_plasmon_and_onset": "along c", "lowest_plasmon_eV": 16.65, "interband_onset_eV": null, "reflectance_percent": {"450 nm": 56, "550 nm": 58, "633 nm": 60, "650 nm": 61}, "permittivity_at_633_nm": {"ε1": 0.14, "ε2": 31}, "interband_ε2": {"0.5 eV": 65, "0.75 eV": 50, "1 eV": 40, "1.25 eV": 36, "1.5 eV": 36, "2 eV": 30, "3 eV": 18, "5 eV": 8.4}, "colour_CIELAB": {"L*": 81, "a*": 1, "b*": 2, "C*": 3}, "sunlight_absorbed_by_an_opaque_piece_percent": 40, "daylight_through_a_10_nm_film_percent": 16, "width_of_hyperbolic_range_eV": 0.0, "absorption_of_a_small_sphere_in_water_um2_per_um3": {"400 to 700 nm": 11, "700 to 1350 nm": 3.5}, "mean_interband_ε2_from_800_to_2500_nm": 44}, "structure": {"cell": {"a": 4.979, "c": 8.347}, "sites": [["Hf", "4f", "1/3", "2/3", 0.0625], ["Fe", "6h", 0.8296, 0.6592, 0.25], ["Ru", "2a", 0, 0, 0]], "relaxed_in": "r²SCAN", "starting_structure": "a calculated one from the Alexandria database"}, "ground_state": {"method": "r²SCAN", "program": "dft", "energy_above_hull_meV_per_atom": 110, "magnetic_order": "ferromagnetic"}, "notes_on_the_results": {"notes": ["The free electrons' plasma energy is 2.88 eV (2.5 across c and 3.5 along c). The plasmon is given for light polarised along c, where the crystal conducts best. That polarisation's ε₁ first rises through zero at 0.53 eV, but with an ε₂ of 50 that is too damped to count as a plasmon. The lowest zero that is sharp, or has little loss, is the plasmon at 16.65 eV.", "For light polarised along c, the ε₂ of the transitions between bands is already over 1 at 0.3 eV, the lowest energy that is looked at, so no onset is given. A clear window, in which it stays under 1 just above the plasmon, is looked for only where the plasmon lies under 5 eV.", "At 633 nm, by axis, ε is −0.38 + 30i across c and 1.2 + 33i along c.", "The absorption of a small sphere of it in water has no strong, clear peak between 0.5 and 5 eV, but rises to 64 μm² per μm³ by 5 eV. The sphere's plasmon needs ε₁ near −3.5 and a small ε₂.", "From 0.3 eV, the lowest energy that is looked at, to 0.52 eV, ε₁ is negative for one polarisation and positive for another, and that is the widest of several such stretches. But to count as hyperbolic it has to be larger in size than ε₂ in both, and no such range is 0.05 eV wide. Within that stretch it comes nearest at 0.41 eV, where ε is 18 + 92i across c and −24 + 57i along c."]}, "run_times": {"this_property": ["r²SCAN single point with independent-particle optics (12 atoms, 600 k-points, 241 bands, k·p interpolation between the k-points, spin-polarised): 3.5 min on 16 vCPUs (Intel Xeon)."]}}